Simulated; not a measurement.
{"property": "adsorption energy", "adsorbate": "N2O", "adsorbate_name": "nitrous oxide", "adsorbate_formula": "N2O", "surface": "bare Mo(110)", "series": ["Adsorption of oxidants on bare Mo(110), changing the oxidant", "Adsorption of N2O on the close-packed faces of bare metals, changing the metal", "Adsorption of N2O on the metals, nitrides and oxides that meet in selective deposition, changing the surface"], "definition": "The energy of the slab with one adsorbate, less those of the relaxed clean slab and the free adsorbate, so that a negative one means binding. It has no zero-point, thermal or spin–orbit term.", "method": "Plane-wave PAW DFT, with a dipole correction and Gaussian smearing of 0.2 eV, extrapolated to none. r²SCAN+rVV10 relaxed the slabs at a cutoff of 570 eV with a Γ-centred 3×3 mesh. rev-vdW-DF2 and vdW-DF2 each relaxed the lowest structure and its references again, with no search of its own (so a looser form may be lower in it) and with the slab scaled to its own lattice, at 510 eV (570 for vdW-DF2). The free adsorbate is in a box, at Γ with 0.01 eV of smearing. The DFT code's cutoffs are the middle of a smooth edge, and its single points have its search for lower electronic states. The slab's runs have no spin.", "slab": "The slab was cut from the bulk crystal, with 4 atomic layers. The lowest 2 are held at the bulk's places. Its cell has 64 Mo, and one adsorbate on one side, which is 0.89 per nm².", "search": "The learned potential PET-MAD with D3 and another learned potential proposed poses from 208 starts and 24 further moves. DFT took a few steps in 17 trials, and went on to relax 6. The search was for the whole molecule, and didn't look for its reactions, whose products may lie much lower. Whichever whole structure was lowest was relaxed further, with a tolerance of 0.005 eV/Å, and 2 that then reacted were dropped, with any similar ones. Starts were put in contact, so a barrier may lie between the gas and a structure here.", "known_errors": "Against 16 measured energies of NH₃ and small organic molecules on Cu, Ag, Au and Pt, r²SCAN+rVV10 failed our check. It missed them by 0.22 eV on average (31% of their mean), always binding too strongly, and changes between like cases by 0.22 eV (42%). The other methods' errors in the energies were 11% in rev-vdW-DF2, 34% in vdW-DF2 and 55% in RPBE (4 cases). Against the RPA on its own structures, on Cu, Ru, Mo and TiN, r²SCAN+rVV10 bound molecules more strongly by 0.42 eV on average (44%, in 38 cases), and atoms and radicals by 0.45 eV (12%, in 17). rev-vdW-DF2 did so by 21% and 13%. In 70 random cases, two searches that were at least as thorough as this one differed by over 0.05 eV in five (by up to 1.2 eV, or about 50%), and in a sixth only one of them found a minimum with the molecule whole. So a lower structure is missed in a few per cent or more. In 25 cases, 1.3 to 2 times the area moved the energy by 0.02 eV on average (1%), and 0.19 at most. On ten metallic faces two more held layers moved CO's and O's energies by 0.06 eV on average (2%), and by 0.13 at most.", "adsorption_energy_eV": {"r²SCAN+rVV10": -2.0, "rev-vdW-DF2": -1.79, "vdW-DF2": null}, "why_null": {"vdW-DF2": "It didn't keep this form in that functional. It is split into N2 (bonded to the surface's Mo) and O (bonded to the surface's Mo). Within the adsorbate 1 N–O bond opened."}, "agreement": "The 2 functionals agree on the sign. They span 0.21 eV, or 10% of r²SCAN+rVV10's value.", "lower_product_from_another_start": {"about": "So in r²SCAN+rVV10 the whole adsorbate is at best metastable. The barrier to this wasn't calculated and may be high, and other products may lie lower.", "binding": "It is split into N2 (bonded to the surface's Mo) and O (bonded to the surface's Mo). Within the adsorbate 1 N–O bond opened.", "energy_from_the_same_zero_eV": {"r²SCAN+rVV10": -6.51, "rev-vdW-DF2": -6.04, "vdW-DF2": -5.41}}, "in_r²SCAN+rVV10": {"geometry": {"about": "A bond here is a distance within 0.4 Å of the sum of two covalent radii, or 0.3 Å with H.", "binding": "2 of its N are each bonded to 3 Mo of the surface; its O is bonded to 1 Mo of the surface.", "bonds_to_the_surface": {"adsorbate N (which had bonds to 1 N and 1 O) to surface Mo": {"ang": [2.0, 2.21, 2.31], "bond_index_ICOBI": [0.53, 0.31, 0.19]}, "adsorbate N (which had bonds to 1 N) to surface Mo": {"ang": [2.06, 2.26, 2.33], "bond_index_ICOBI": [0.62, 0.4, 0.29]}, "adsorbate O (which had bonds to 1 N) to surface Mo": {"ang": [2.14], "bond_index_ICOBI": [0.45]}}, "height_of_its_lowest_N_over_the_outermost_Mo_ang": 1.34, "its_most_changed_bonds_free_and_adsorbed_ang": {"N–N": [[1.126, 1.414]], "N–O": [[1.179, 1.356]]}, "angles_free_and_adsorbed_deg": {"at its bonded N": [[180.0], [128.5]]}, "largest_move_in_the_slab_but_for_H_ang": {"Mo": 0.22}, "shortest_distance_to_its_periodic_images_ang": 8.78}, "parts_of_the_energy_eV": {"straining_the_slab": 0.55, "straining_the_adsorbate": 4.36, "joining_the_two_in_those_shapes": -6.91}, "rVV10's_term_within_the_whole_eV": -0.28, "bader_charges_e": {"net_on_the_adsorbate's_atoms": -1.73, "at_its_closest_bonds_before_and_after": {"adsorbate O (which had bonds to 1 N)": [-0.36, -0.6], "adsorbate N (which had bonds to 1 N and 1 O)": [0.17, -0.36], "adsorbate N (which had bonds to 1 N)": [0.19, -0.77], "surface Mo": [-0.07, 0.37]}}, "dipole_of_the_free_adsorbate_debye": 0.12, "work_function_clean_and_covered_eV": [4.74, 4.98], "d_band_centre_of_the_clean_site_from_the_fermi_level_eV": {"Mo": -0.22}, "vibrations": {"about": "Harmonic and unscaled. The slab is fixed but for atoms bonded to the adsorbate (unless 6.5 or more times as heavy as their partner), so some modes are partly the slab's. The zero-point change is with all of it fixed. The adsorbed list has only modes with over 12% of their kinetic energy on the adsorbate. Modes against the surface are rough, and those under 100 cm⁻¹ aren't listed.", "free_per_cm": [2343, 1338, 617, 616], "adsorbed_per_cm": [1031, 761, 548, 369, 364, 275, 226, 169, 139, 133, 118], "change_of_zero_point_energy_on_adsorption_eV": -0.07}, "structure": {"about": "In Å, from the slab's nearest atom, with z along the outward normal.", "cell_ang": [[10.891, 0.0, 0.0], [-3.63, 10.268, 0.0], [0.0, 0.0, 24.0]], "adsorbate": ["N -1.67 0.80 1.41", "N -1.38 -0.58 1.33", "O -1.85 -1.59 2.11"], "nearest_atoms_of_the_slab": ["Mo 0.00 0.00 0.00", "Mo -2.98 0.14 -0.03", "Mo -2.00 -2.48 0.17", "Mo -1.11 2.53 0.07", "Mo -3.88 2.69 -0.05", "Mo 0.83 -2.60 -0.05", "Mo -1.08 -1.25 -2.15", "Mo -1.97 1.33 -2.15", "Mo -4.68 -2.52 -0.06", "Mo 1.65 2.59 -0.06"]}}, "as_the_other_functionals_relaxed_it": {"rev-vdW-DF2": {"lattice_longer_by_percent": 0.1, "bond_from_its_N_to_Mo_ang": 2.03}}, "orbital_levels_from_the_vacuum_eV": {"about": "An empty level within 1.2 eV of the vacuum is left out.", "r²SCAN+rVV10": {"free_adsorbate": {"highest_filled": -8.64, "lowest_empty": -1.22}}}, "runs_below": "They are those on the slab with its adsorbate, and any that ran out of memory. The references' had like inputs, and are left out with their warnings. The first steps were stopped after six on purpose, which the DFT code can call a failure.", "run_times": ["relaxations with a learned potential, and not DFT (67 atoms): 6 s on one shared H100.", "search for poses with the learned potential PET-MAD-S 1.6.0 and D3 (67 atoms): 492 s on 16 vCPUs (AMD EPYC).", "r²SCAN+rVV10 first steps from several poses in the DFT code, 5 runs (67 atoms): 1,160 to 2,619 s each on 8 vCPUs (AMD EPYC, Intel Xeon).", "r²SCAN+rVV10 relaxation, 7 runs (67 atoms): 150 to 986 s each on 8 vCPUs (AMD EPYC, Intel Xeon).", "r²SCAN+rVV10 forces at displaced structures, for vibrations, in the DFT code, 3 runs (67 atoms): 3,746 to 4,242 s each on 8 vCPUs (AMD EPYC, Intel Xeon).", "r²SCAN+rVV10 single point, 6 runs (67 atoms): 313 to 785 s each on 8 vCPUs (AMD EPYC, Intel Xeon).", "rev-vdW-DF2 relaxation, 2 runs (67 atoms): 264 to 286 s each on 8 vCPUs (AMD EPYC).", "rev-vdW-DF2 single point, 2 runs (67 atoms): 89 to 160 s each on 8 vCPUs (AMD EPYC).", "vdW-DF2 relaxation, 2 runs (67 atoms): 440 to 1,383 s each on 8 vCPUs (AMD EPYC, Intel Xeon).", "vdW-DF2 single point, 2 runs (67 atoms): 137 to 139 s each on 8 vCPUs (AMD EPYC, Intel Xeon)."]}